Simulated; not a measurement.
{"material": "amorphous As₁₈S₈₂", "nominal_atomic_percent": {"As": 18.0, "S": 82.0}, "how_its_cells_were_made": "A learned potential (a NEP) cooled 6 melts of about 100 atoms (starting temperature 1200 K) at 0.7 K/ps, under 0.3 GPa, and another, PET-MAD, annealed them. VASP, in r²SCAN+rVV10 without spin, then relaxed each glass's atoms and volume at 0 K. The melts were cooled under a load, which was chosen to bring six trial glasses near their measured densities. So fast a quench leaves more disorder than a real glass has, and the composition may really crystallise or unmix.", "cell": "Number 1 of 6. One cell's values scatter about the glass's.", "atoms_in_the_cell": {"As": 18, "S": 82}, "structure": {"method": "A learned potential's quench, last relaxed in r²SCAN+rVV10 by our DFT code.", "cubic_cell_side_angstrom": 13.84, "positions_angstrom": {"As": [[3.74, 4.15, 0.83], [5.47, 7.12, 11.05], [0.02, 8.24, 11.95], [2.39, 4.55, 8.22], [6.34, 0.25, 8.06], [10.93, 12.41, 6.93], [11.26, 0.38, 12.94], [5.15, 9.52, 0.93], [8.57, 6.56, 2.67], [5.88, 6.13, 4.32], [10.6, 6.82, 12.42], [8.49, 12.72, 11.58], [1.66, 2.78, 11.92], [10.4, 10.22, 1.85], [11.03, 13.38, 3.39], [12.86, 4.97, 11.29], [13.66, 3.08, 6.71], [8.08, 10.45, 7.26]], "S": [[6.83, 3.82, 12.25], [9.38, 10.1, 13.7], [13.14, 11.87, 6.91], [10.74, 5.48, 10.61], [6.99, 4.23, 10.23], [5.92, 10.14, 12.74], [13.51, 12.75, 8.77], [6.41, 9.51, 6.47], [3.91, 11.49, 7.9], [2.84, 7.48, 4.19], [12.13, 0.88, 4.87], [3.11, 8.23, 9.15], [7.21, 9.63, 2.1], [13.81, 7.57, 6.15], [0.38, 12.37, 3.22], [1.94, 3.74, 6.19], [12.15, 11.02, 0.67], [2.09, 11.28, 12.96], [11.2, 10.53, 12.71], [9.0, 0.66, 12.95], [1.84, 9.61, 0.3], [6.87, 11.23, 3.36], [0.51, 1.65, 2.09], [1.86, 12.95, 4.54], [10.57, 11.67, 4.82], [4.4, 0.94, 7.0], [3.51, 2.84, 9.24], [10.94, 0.8, 6.51], [12.27, 6.33, 6.79], [8.81, 1.99, 2.44], [11.29, 8.02, 2.28], [9.92, 1.63, 10.04], [10.86, 9.53, 8.86], [6.15, 12.57, 1.99], [4.75, 8.11, 3.79], [5.98, 2.42, 4.54], [0.33, 11.45, 11.91], [13.14, 8.57, 2.96], [12.35, 2.17, 1.88], [8.7, 3.89, 13.1], [2.94, 4.54, 2.9], [11.75, 1.29, 10.85], [6.23, 13.14, 11.27], [7.7, 1.97, 7.28], [6.65, 5.45, 2.27], [7.96, 10.51, 9.72], [10.17, 4.88, 2.99], [4.38, 11.56, 1.58], [1.44, 13.77, 8.63], [11.96, 2.41, 13.72], [9.43, 9.21, 10.33], [7.94, 6.92, 4.83], [4.07, 1.99, 1.49], [4.38, 1.17, 13.47], [12.42, 5.83, 13.37], [6.37, 3.22, 6.37], [4.34, 5.61, 7.63], [5.05, 0.55, 5.14], [0.27, 6.68, 10.37], [8.86, 0.29, 3.54], [7.36, 6.25, 10.06], [6.03, 1.02, 10.2], [9.83, 8.86, 7.24], [9.19, 3.42, 3.96], [2.81, 12.39, 9.38], [2.62, 10.47, 6.64], [8.85, 5.89, 13.58], [13.55, 3.34, 8.81], [2.12, 8.0, 12.87], [6.88, 8.36, 12.41], [13.02, 9.06, 4.96], [4.93, 8.91, 9.78], [1.61, 4.09, 13.74], [0.81, 13.53, 1.56], [3.49, 3.78, 11.05], [3.45, 7.43, 7.29], [2.55, 0.79, 12.63], [2.11, 6.43, 2.6], [12.27, 4.68, 5.64], [9.24, 13.59, 9.57], [3.08, 11.31, 4.81], [0.4, 9.96, 10.47]]}}, "density": {"method": "The volume that VASP's r²SCAN+rVV10 gave after the learned potential's quench.", "known_error": "It was about 4% under the measured density in 32 chalcogenide glasses and films.", "g_per_cm3": 2.49}, "thermal_conductivity": {"method": "Calculated by the harmonic theory of Allen and Feldman, in r²SCAN+rVV10 without spin, by our plane-wave PAW DFT code. That relaxed the cell's atoms again at its volume, to 0.003 eV/Å, and found its force constants by perturbation theory, at 300 eV and Γ. They were interpolated to 4×4×4 wavevectors. The long-ranged forces of the Born charges are left out in this cell, where the filled and empty levels at that k-point, which may be a defect's, lie within 0.5 eV, and the levels there are smeared by 0.05 eV. A mode's diffusivity sums its couplings to the others by the heat flux, and we gave that sum's delta function a Gaussian's standard deviation of 0.62 meV, which is four spacings of the lower half of the modes. The modes have Bose–Einstein statistics, and the structure is frozen at every temperature. Anharmonicity, the long free paths of sound waves, any electrons' heat and a film's interfaces are left out.", "known_error": "It usually reads low, and it failed its check on changes. For about 35 chalcogenide glasses and films at room temperature, it gave a median of about 0.75 of the measured value, and 0.6 to 1.15 for eight in ten. Most bulk selenides read about 0.7, as did Ge₂Sb₂Te₅, the best-measured film, while one laboratory's films and two Te-rich glasses mostly read high. It followed the changes among bulk Ge–Ga–Se glasses, but among like tellurides it did worse than assuming none. Other temperatures are unchecked, and many such glasses soften or crystallise below 600 K.", "cautions": ["Some of these results are doubtful; see the notes after them."], "at_300_k_w_per_m_k": 0.151, "along_x_y_and_z_at_300_k_w_per_m_k": [0.147, 0.147, 0.158], "by_temperature_w_per_m_k": {"100 K": 0.136, "150 K": 0.144, "200 K": 0.147, "250 K": 0.149, "300 K": 0.151, "400 K": 0.152, "500 K": 0.152, "600 K": 0.153}, "notes_on_the_results": {"cautions": ["In this cell, some interpolated modes away from Γ are imaginary, and are left out."]}}, "run_times": ["r²SCAN+rVV10 relaxation, perturbation theory and Allen–Feldman sums in our DFT code (100 atoms): 587 s on 16 vCPUs (AMD EPYC)."]}